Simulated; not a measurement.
{"formula": "Na2LiGaBr4", "space_group": "Imma", "property": "spin–orbit splittings at the band edges", "method": {"name": "r²SCAN with spin–orbit coupling", "program": "dft", "known_error": "In our tests on 11 semiconductors with no atom heavier than tellurium, r²SCAN's split-off energies were typically 5% under the measured ones (in Carrier and Wei, arXiv:cond-mat/0403409), while its gaps are usually too narrow, and its spin splittings have had only one test against measurement (Sakano et al., arXiv:1205.3005)."}, "notes": ["The bands, and so the gap, were made self-consistent with spin–orbit coupling, with no atom moved.", "The crystal has an inversion, which with time reversal keeps every level twofold, so no band's spins are split.", "Coordinates of k are in the reciprocal axes of the conventional cell.", "The remaining notes are on the crystal's structure and ground state.", "The gap of a halide in r²SCAN+rVV10 is typically 25 to 35% too narrow, by our tests."], "values": {"r²SCAN_gap_without_the_coupling_eV": 3.38, "r²SCAN_gap_with_the_coupling_eV": 3.37, "valence_top_at": "near k = (0.13, 0.63, 0)", "conduction_bottom_at": "Γ", "valence_spin_splitting_meV": 0, "valence_spin_splitting_coefficient_α_eV_Å": 0, "conduction_spin_splitting_meV": 0, "conduction_spin_splitting_coefficient_α_eV_Å": 0}, "structure": {"cell": {"a": 8.331, "b": 8.389, "c": 11.821}, "sites": [["Na", "4a", 0, 0, 0], ["Na", "4c", 0.25, 0.25, 0.25], ["Li", "4b", 0, 0, 0.5], ["Ga", "4d", 0.25, 0.25, 0.75], ["Br", "8h", 0, 0.0123, 0.2583], ["Br", "8i", 0.2389, 0.25, 0.4944]], "relaxed_in": "r²SCAN+rVV10", "starting_structure": "a calculated one from the Alexandria database"}, "ground_state": {"method": "r²SCAN+rVV10", "program": "dft", "energy_above_hull_meV_per_atom": 87, "magnetic_order": "none"}, "notes_on_the_results": {"notes": ["Without the coupling, neither edge is a threefold level that lies clear of the other bands, so no split-off energy is given."]}, "run_times": {"this_property": ["r²SCAN single point, 2 runs (16 atoms): 10 s (3×3×3 k-mesh) and 19 s (5×5×5 k-mesh) on 4 vCPUs (Intel Xeon).", "r²SCAN single point with band energies, 2 runs (16 atoms, 3×3×3 k-mesh): 4 s (bands at 30 k-points) and 11 s (bands at 55 k-points) on 16 vCPUs.", "r²SCAN+SOC single point with band energies (16 atoms, 3×3×3 k-mesh, with a search for the band edges over many further k-points): 17 s on 16 vCPUs (Intel Xeon).", "Together these used 10 vCPU-minutes."]}}